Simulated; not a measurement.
{"formula": "C9H10N4O4", "space_group": "P-1", "property": "Bader charges", "method": {"name": "r²SCAN+rVV10, with Bader's analysis of the density", "program": "our DFT code", "known_error": "In our tests on over 100 crystals, our DFT code's and VASP's mean charges of an element differed by 0.01 e in the median, and by about 0.3 e at most, in perchlorates, where our DFT code's match a calculation with all the electrons."}, "notes": ["Sites are numbered by element in the order of the structure's list, and are given only where an element's atoms differ by 0.05 e or more.", "A Bader charge is not an oxidation state: in a salt it's usually smaller, and in an alloy it also counts how the atoms share the space.", "Our own script averages the atoms' charges, and gives any maximum of the density on a bond between two like atoms of a non-metal or metalloid to those atoms."], "caution": "The crystal's structure or ground state is in some doubt; see the notes after the results.", "structure": {"cell": {"a": 6.946, "b": 8.082, "c": 9.933, "alpha": 67.07, "beta": 88.18, "gamma": 76}, "sites": [["C", "2i", 0.0055, 0.2594, 0.4971], ["C", "2i", 0.026, 0.3226, 0.3426], ["C", "2i", 0.1009, 0.7028, 0.7489], ["C", "2i", 0.1544, 0.8233, 0.4485], ["C", "2i", 0.2031, 0.1621, 0.9775], ["C", "2i", 0.2308, 0.228, 0.818], ["C", "2i", 0.25, 0.7893, 0.6894], ["C", "2i", 0.2786, 0.8478, 0.5391], ["C", "2i", 0.4085, 0.3013, 0.7626], ["H", "2i", 0.062, 0.1241, 1.002], ["H", "2i", 0.0829, 0.6542, 0.8654], ["H", "2i", 0.1717, 0.8696, 0.3321], ["H", "2i", 0.2123, 0.2686, 0.0174], ["H", "2i", 0.2451, 0.3305, 0.5463], ["H", "2i", 0.3255, 0.0422, 0.0368], ["H", "2i", 0.3706, 0.4338, 0.6677], ["H", "2i", 0.3977, 0.9136, 0.4951], ["H", "2i", 0.4854, 0.3204, 0.8471], ["H", "2i", 0.5124, 0.2028, 0.7276], ["O", "2i", 0.183, 0.4744, 0.1414], ["O", "2i", 0.2991, 0.4325, 0.3548], ["O", "2i", 0.3525, 0.7693, 0.9141], ["O", "2i", 0.4911, 0.0985, 0.2748], ["N", "2i", 0.0998, 0.2137, 0.7366], ["N", "2i", 0.1304, 0.2737, 0.5902], ["N", "2i", 0.1776, 0.4153, 0.2747], ["N", "2i", 0.3786, 0.8209, 0.7831]], "relaxed_in": "r²SCAN+rVV10", "starting_structure": "a measured one from the Crystallography Open Database"}, "values": {"mean_charges_e": {"C": 0.2, "H": 0.13, "O": -0.5, "N": -0.27}, "charges_of_unlike_sites_e": {"C1": 0.55, "C2": 0.3, "C3": 0.04, "C4": 0.01, "C5": -0.02, "C6": 0.68, "C7": 0.29, "C8": 0.0, "C9": -0.06, "H1": 0.05, "H2": 0.17, "H3": 0.12, "H4": 0.07, "H5": 0.5, "H6": 0.05, "H7": 0.03, "H8": 0.13, "H9": 0.09, "H10": 0.06, "O1": -0.48, "O2": -0.53, "O3": -0.47, "O4": -0.53, "N1": -0.8, "N2": -0.91, "N3": 0.32, "N4": 0.33}, "mean_basin_volumes_Å3": {"C": 9.4, "H": 5.7, "O": 15.9, "N": 10.0}}, "ground_state": {"method": "r²SCAN+rVV10", "program": "our DFT code", "energy_above_hull_meV_per_atom": 462, "magnetic_order": "none"}, "notes_on_the_results": {"notes": ["The remaining notes are on the crystal's structure and ground state.", "In our tests on crystals of molecules, so narrow a gap in r²SCAN+rVV10 was typically 25 to 40% narrower than HSE06's, which may itself be too narrow."]}, "run_times": {"this_property": ["Our DFT code, r²SCAN+rVV10 single point with Bader charges (54 atoms, 96 k-points): 38 s on 16 vCPUs (AMD EPYC)."]}}